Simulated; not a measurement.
{"formula": "InBO2", "space_group": "P4_1", "property": "band gap", "method": {"name": "HSE06, without phonons or spin–orbit coupling, but for the values that name the coupling", "program": "dft", "known_error": "In our tests on 31 oxides and halides of Zn, Cd, Ga, In, Ge, Sn or Sb, HSE06's gap was nearly always narrower than the measured one, by 0.55 eV on average."}, "notes": ["HSE06's band edges were sought on its k-mesh, at points where the ground state's bands lie at or near their edges, and where its own levels pointed to a narrower gap. So a place that symmetry doesn't fix is usually taken from those bands, and is only rough.", "Coordinates of k are in the reciprocal axes of the conventional cell."], "caution": "The crystal's structure or ground state is in some doubt; see the notes after the results.", "values": {"band_gap_eV": 2.02, "gap_type": "indirect", "valence_top_at": "X", "conduction_bottom_at": "M", "least_direct_gap_eV": 2.13, "least_direct_gap_at": "near k = (0.5, 0.17, 0)", "band_gap_with_spin_orbit_eV": 2.01}, "structure": {"cell": {"a": 7.296, "c": 9.144}, "sites": [["In", "4a", -0.0103, 0.252, 0], ["In", "4a", 0.2304, 0.2884, 0.336], ["B", "4a", 0.1357, 0.4655, 0.7729], ["B", "4a", 0.394, 0.5399, 0.6053], ["O", "4a", 0.0436, 0.5437, 0.3105], ["O", "4a", 0.1957, 0.5049, 0.6336], ["O", "4a", 0.2628, 0.427, 0.8813], ["O", "4a", 0.4311, 0.4919, 0.4537]], "relaxed_in": "r²SCAN", "starting_structure": "a calculated one from the Alexandria database"}, "ground_state": {"method": "r²SCAN", "program": "dft", "energy_above_hull_meV_per_atom": 76, "band_gap_eV": 1.66, "magnetic_order": "none"}, "notes_on_the_results": {"notes": ["The gap with spin–orbit coupling is HSE06's, less the 0.01 eV that the coupling takes from the gap in r²SCAN on this structure.", "The remaining notes are on the crystal's structure and ground state.", "The crystal's relaxation moved far from the starting structure."]}, "run_times": {"this_property": ["HSE06 single point with band energies (32 atoms, 32 k-points, bands at 1 k-point): 48 s on 16 vCPUs (AMD EPYC).", "r²SCAN+SOC single point with band energies (32 atoms, 36 k-points, with a search for the band edges over many further k-points): 2.0 min on 16 vCPUs (AMD EPYC).", "Together these used 44 vCPU-minutes.", "Of these, the runs added for a study of the band edges with spin–orbit coupling (methods run: r²SCAN+SOC) used 31 vCPU-minutes.", "A calculation may also rest on runs that weren't added for it."]}}